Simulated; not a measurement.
{"material": "A free film of anatase (I4₁/amd) TiO2 with (101) faces, 6 layers of cations thick, in a 2×1 cell, at its crystal's own lattice, bare, doped with 1 × (1 Zn for Ti and 1 O vacancy) in the cell", "series": ["A free film of anatase (I4₁/amd) TiO2 with (101) faces, 6 layers of cations thick, in a 2×1 cell, at its crystal's own lattice, bare, doped with 1 × (a dopant's neutral group) in the cell. What changes is the dopant.", "A free film of TiO2, 6 layers of cations thick, with 4 in each, at its crystal's own lattice, doped with 1 × (1 Zn for Ti and 1 O vacancy) in the cell. What changes is the phase and its face."], "method": "Plane-wave PAW DFT in VASP 6.6.1, with static nuclei and a 600 eV cutoff, on a neutral periodic film of Ti23ZnO47 with 14 Å of vacuum and a dipole correction. It was cut from the crystal's r²SCAN+rVV10 structure (indexed on a cell of 3.775, 3.775 and 9.530 Å at 90.0°, 90.0° and 90.0°), with a face of 7.549 × 5.462 Å at 69.8°. Energies are on a 1×3 k-mesh that is shifted off Γ. Levels are on a 2×2 one with Γ, which can miss a band's edge, and so are HSE06's energies, as differences from r²SCAN+rVV10's. One-shot HSE06 is HSE06's energy and levels on r²SCAN+rVV10's orbitals, without self-consistency. There is no vibrational energy, substrate or electrode. The cell has 24 cation sites, 4 in each layer, so the dopants aren't dilute. At each depth the learned potential PET-MAD, with an electrostatic term of ours, searched their sites and surroundings, from the undoped film's r²SCAN+rVV10 structure. The dopants stay in the named layers of cations, or for an anion beside them, and anything that only balances their charge may lie about a layer further. The middle is only 2 layers under a face's, so it isn't the bulk. It is both central layers, which dopants may share, so the sign of the vacuum's step there can depend on which the search took. r²SCAN+rVV10 relaxed the lowest few, with every atom free and steps from PET-MAD, and the other functionals' values are single points on the lowest that keeps the phase, or failing that the lowest. For the solution energy the undoped film takes up 1 cation of wurtzite ZnO and gives off 1 cation of rutile TiO2. By our own mark, a doped film keeps its phase if the bonds of the half of its cations that lie furthest from the dopants are, as vectors, within 0.16 Å of the undoped film's on average.", "known_errors": ["r²SCAN+rVV10's segregation energies, against 4 estimated from annealed surfaces (Y in ZrO2 and Al2O3, Ca in MgO and Mg in Al2O3): 143% off on average (our mark is 50%), and 3 are too large in size; 4 of 4 have the right sign. This missed our marks. Their trends across dopants, and the solution energies, are unchecked.", "The crystals' ionisation energies in HSE06, one-shot or self-consistent, against 9 from photoemission on oxides and GaN: 7% off on average (our mark is 10%), and 3 are too large in size; the changes between them are 71% off (mark 50%), and 24 of 27 go the right way. This missed our marks.", "A search with twice the effort, from another seed, found a lower form, by over 0.05 eV a cell, in 3 of 35 of the dopants' depths that keep their phase. The largest gain was 1.05 eV a cell, or 70% of their mean solution energy.", "In PBEsol, Quantum ESPRESSO's energies for each area differ from VASP's by 1.1% on average, in 82 of our bare films.", "On average over the 83 of our bare TiO2 films that had both, one-shot HSE06 differs from self-consistent HSE06 by 1.2% in the energy for each area, -0.04 eV (-0.4%) in the ionisation energy and +0.40 eV (+10.1%) in the gap.", "All these functionals put the anatase, brookite and α-PbO₂-type crystals under rutile, but calorimetry has the first two 27 and 7 meV per cation over it (Ranade et al., 2002), so comparisons of TiO2's phases are biased against rutile.", "A dopant's own empty level may be further off. One-shot gaps are wider than self-consistent ones by 10% in TiO2, 32% in CeO2, and within 5% of them in our other compounds that had both.", "A doped film often has several nearly tied forms, and which is lowest can change the vacuum's step by 1 eV, or as much as its whole size."], "thickness_at_the_crystal's_density_nm": 2.11, "segregation_energy_eV_per_Zn": {"about": "The film's energy with the dopants there, over that with them in its middle.", "in the top layer": {"r²SCAN+rVV10": -1.152, "r²SCAN": -1.044, "PBEsol": -0.988, "LDA": -1.168, "one-shot HSE06": -1.008, "methods_agree_on_the_sign": "yes"}, "in the second layer": {"r²SCAN+rVV10": -0.18, "r²SCAN": -0.182, "PBEsol": -0.182, "LDA": -0.148, "one-shot HSE06": -0.184, "methods_agree_on_the_sign": "yes"}}, "about_the_edges": "Against the vacuum beside each face. The film's own edges are its last filled and first empty levels, wherever in the film they lie.", "the_undoped_film's_own_edges_eV": {"r²SCAN+rVV10": {"top": {"ionisation_energy": 7.69, "electron_affinity": 5.09}, "bottom": {"ionisation_energy": 7.7, "electron_affinity": 5.1}, "gap": 2.6}, "one-shot HSE06": {"top": {"ionisation_energy": 8.38, "electron_affinity": 4.27}, "bottom": {"ionisation_energy": 8.39, "electron_affinity": 4.28}, "gap": 4.11}}, "about_the_sites": "Coordinations are Hoppe's effective ones, with their weighted bond lengths, and charges are Bader's. A vacancy's place is the undoped film's O site that is left over when the others are paired with the doped film's anions. Those often move so that two or more sites share the vacancy, and another of them, a few Å away, could then as well have been given.", "with_the_dopants": {"in the top layer": {"search": "PET-MAD relaxed 576 starts, of which 0 left the phase, and r²SCAN+rVV10 relaxed 1. Of PET-MAD's starts, 4 came from the forms that like dopants or hosts take.", "r²SCAN+rVV10_change_in_the_bonds_far_from_them_A": 0.01, "that_change_in_each_layer_from_the_top_A": [0.38, 0.1, 0.05, 0.02, 0.01, 0.01], "solution_energy_eV_per_Zn": {"r²SCAN+rVV10": 0.732, "r²SCAN": 0.743, "PBEsol": 0.759, "LDA": 0.728, "one-shot HSE06": 0.755, "methods_agree_on_the_sign": "yes"}, "change_from_the_undoped_film_in_the_top's_vacuum_over_the_bottom's_eV": {"r²SCAN+rVV10": -0.16, "r²SCAN": -0.16, "PBEsol": -0.15, "LDA": -0.15}, "the_film's_own_edges_eV": {"r²SCAN+rVV10": {"top": {"ionisation_energy": 7.23, "electron_affinity": 4.88}, "bottom": {"ionisation_energy": 7.4, "electron_affinity": 5.05}, "gap": 2.35}, "one-shot HSE06": {"top": {"ionisation_energy": 8.08, "electron_affinity": 4.07}, "bottom": {"ionisation_energy": 8.25, "electron_affinity": 4.24}, "gap": 4.01}}, "r²SCAN+rVV10_sites": [{"what": "Zn", "depth_under_the_top_layer_A": -0.23, "coordination": 3.9, "bond_A": 1.967, "bader_charge_e": 1.34}, {"what": "O vacancy", "depth_under_the_top_layer_A": -1.2, "distances_to_those_before_A": [2.04]}]}, "in the second layer": {"search": "PET-MAD relaxed 578 starts, of which 0 left the phase, and r²SCAN+rVV10 relaxed 3. Of PET-MAD's starts, 6 came from the forms that like dopants or hosts take. The others ended +0.15 and +0.17 eV from this one.", "r²SCAN+rVV10_change_in_the_bonds_far_from_them_A": 0.02, "that_change_in_each_layer_from_the_top_A": [0.28, 0.35, 0.09, 0.04, 0.02, 0.01], "solution_energy_eV_per_Zn": {"r²SCAN+rVV10": 1.704, "r²SCAN": 1.605, "PBEsol": 1.565, "LDA": 1.748, "one-shot HSE06": 1.579, "methods_agree_on_the_sign": "yes"}, "change_from_the_undoped_film_in_the_top's_vacuum_over_the_bottom's_eV": {"r²SCAN+rVV10": -0.32, "r²SCAN": -0.32, "PBEsol": -0.28, "LDA": -0.28}, "the_film's_own_edges_eV": {"r²SCAN+rVV10": {"top": {"ionisation_energy": 7.12, "electron_affinity": 4.68}, "bottom": {"ionisation_energy": 7.45, "electron_affinity": 5.01}, "gap": 2.44}, "one-shot HSE06": {"top": {"ionisation_energy": 7.98, "electron_affinity": 3.87}, "bottom": {"ionisation_energy": 8.31, "electron_affinity": 4.2}, "gap": 4.12}}, "r²SCAN+rVV10_sites": [{"what": "Zn", "depth_under_the_top_layer_A": 3.24, "coordination": 4.8, "bond_A": 2.005, "bader_charge_e": 1.39}, {"what": "O vacancy", "depth_under_the_top_layer_A": 2.42, "distances_to_those_before_A": [2.01]}]}, "in the middle": {"search": "PET-MAD relaxed 577 starts, of which 0 left the phase, and r²SCAN+rVV10 relaxed 3. Of PET-MAD's starts, 5 came from the forms that like dopants or hosts take. The others ended +0.01 and +0.03 eV from this one.", "r²SCAN+rVV10_change_in_the_bonds_far_from_them_A": 0.02, "that_change_in_each_layer_from_the_top_A": [0.02, 0.08, 0.49, 0.07, 0.02, 0.01], "solution_energy_eV_per_Zn": {"r²SCAN+rVV10": 1.883, "r²SCAN": 1.787, "PBEsol": 1.747, "LDA": 1.896, "one-shot HSE06": 1.763, "methods_agree_on_the_sign": "yes"}, "change_from_the_undoped_film_in_the_top's_vacuum_over_the_bottom's_eV": {"r²SCAN+rVV10": -0.08, "r²SCAN": -0.08, "PBEsol": -0.06, "LDA": -0.06}, "the_film's_own_edges_eV": {"r²SCAN+rVV10": {"top": {"ionisation_energy": 7.61, "electron_affinity": 4.87}, "bottom": {"ionisation_energy": 7.69, "electron_affinity": 4.96}, "gap": 2.74}, "one-shot HSE06": {"top": {"ionisation_energy": 8.34, "electron_affinity": 4.04}, "bottom": {"ionisation_energy": 8.43, "electron_affinity": 4.13}, "gap": 4.3}}, "r²SCAN+rVV10_sites": [{"what": "Zn", "depth_under_the_top_layer_A": 7.5, "coordination": 4.9, "bond_A": 1.987, "bader_charge_e": 1.38}, {"what": "O vacancy", "depth_under_the_top_layer_A": 7.33, "distances_to_those_before_A": [1.99]}]}}, "r²SCAN+rVV10_structure_with_the_dopants_in_the_top_layer": {"cell_A": [[7.549, 0.0, 0.0], [1.887, 5.125, 0.0], [0.0, 0.0, 33.9]], "fractional_positions": {"O": "0.6878 0.2777 0.7936; 0.5430 0.8636 0.7737; 0.0327 0.8727 0.7720; 0.8631 0.5779 0.7519; 0.3633 0.5488 0.7506; 0.1953 0.2024 0.7230; 0.7176 0.1573 0.7223; 0.6019 0.6070 0.6902; 0.0967 0.6320 0.6879; 0.4567 0.1841 0.6635; 0.9537 0.1911 0.6610; 0.2776 0.9011 0.6460; 0.7779 0.8956 0.6450; 0.6319 0.4681 0.6198; 0.1364 0.4717 0.6195; 0.5282 0.8919 0.5856; 0.0305 0.8947 0.5845; 0.8863 0.4622 0.5593; 0.3871 0.4618 0.5591; 0.7089 0.1738 0.5422; 0.2083 0.1753 0.5419; 0.5667 0.7440 0.5161; 0.0653 0.7444 0.5158; 0.4603 0.1684 0.4820; 0.9597 0.1696 0.4816; 0.3176 0.7390 0.4556; 0.8171 0.7395 0.4554; 0.6397 0.4503 0.4388; 0.1394 0.4506 0.4387; 0.4963 0.0229 0.4124; 0.9965 0.0232 0.4122; 0.3898 0.4498 0.3788; 0.8896 0.4501 0.3787; 0.2463 0.0235 0.3519; 0.7462 0.0236 0.3519; 0.5691 0.7323 0.3357; 0.0690 0.7323 0.3356; 0.4243 0.3116 0.3085; 0.9242 0.3117 0.3084; 0.3147 0.7499 0.2764; 0.8146 0.7501 0.2763; 0.1733 0.3157 0.2479; 0.6733 0.3157 0.2478; 0.4941 0.0325 0.2256; 0.9940 0.0326 0.2256; 0.3471 0.6205 0.2065; 0.8472 0.6205 0.2064", "Ti": "0.7633 0.9668 0.7671; 0.6283 0.5095 0.7529; 0.1172 0.5549 0.7395; 0.6847 0.2659 0.6669; 0.1890 0.2532 0.6666; 0.5499 0.8176 0.6440; 0.0408 0.8348 0.6391; 0.6172 0.5387 0.5632; 0.1198 0.5317 0.5629; 0.4789 0.0974 0.5392; 0.9752 0.1032 0.5373; 0.5488 0.8134 0.4592; 0.0497 0.8102 0.4590; 0.4092 0.3737 0.4357; 0.9077 0.3756 0.4350; 0.4781 0.0962 0.3547; 0.9784 0.0950 0.3546; 0.3392 0.6527 0.3333; 0.8386 0.6533 0.3331; 0.4046 0.3906 0.2482; 0.9047 0.3903 0.2482; 0.2691 0.9326 0.2319; 0.7690 0.9326 0.2318", "Zn": "0.2749 0.9341 0.7620"}}, "run_times": ["a crystal's r²SCAN+rVV10 relaxation in VASP, with steps from PET-MAD, 3 runs (4 to 6 atoms): 183 to 370 s each on 8 vCPUs (AMD EPYC, Intel Xeon).", "a search of the faces with the learned potential PET-MAD, 4 runs (36 to 72 atoms): 168 to 471 s each on 16 vCPUs (AMD EPYC, Intel Xeon).", "a film's r²SCAN+rVV10 relaxation in VASP, with steps from PET-MAD (36 atoms): 1,035 s on 16 vCPUs (AMD EPYC).", "a film's r²SCAN+rVV10 relaxation in VASP, with steps from PET-MAD, 8 runs (71 to 72 atoms): 1,272 to 2,306 s each on 32 vCPUs (AMD EPYC, Intel Xeon).", "a search of the dopants' sites with the learned potential PET-MAD, 12 runs (71 atoms): 179 to 405 s each on 32 vCPUs (AMD EPYC, Intel Xeon).", "a search of the dopants' sites with the learned potential PET-MAD, 4 runs (71 atoms): 27 to 74 s each on 8 vCPUs (AMD EPYC, Intel Xeon).", "a film's single points in VASP, in r²SCAN+rVV10, r²SCAN, PBEsol and the LDA, with Bader's charges by critic2, 4 runs (71 to 72 atoms): 2,051 to 2,969 s each on 32 vCPUs (AMD EPYC, Intel Xeon).", "a film's one-shot HSE06 single point in VASP, after one in r²SCAN+rVV10, 3 runs (71 atoms): 2,155 to 4,135 s each on 16 vCPUs (AMD EPYC, Intel Xeon).", "a film's one-shot HSE06 single point in VASP, after one in r²SCAN+rVV10 (72 atoms): 1,336 s on 32 vCPUs (AMD EPYC).", "a crystal's single points in VASP, in r²SCAN+rVV10, r²SCAN, PBEsol and the LDA, with Bader's charges by critic2, 3 runs (4 to 12 atoms): 141 to 192 s each on 8 vCPUs (AMD EPYC, Intel Xeon).", "a crystal's one-shot HSE06 single point in VASP, after one in r²SCAN+rVV10, 3 runs (4 to 12 atoms): 55 to 351 s each on 8 vCPUs (AMD EPYC, Intel Xeon)."]}